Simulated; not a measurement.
{"material": "amorphous Mg₀.₇Hf₀.₃O₁.₃ on monolayer WS₂", "family": "amorphous insulators on monolayer channels", "design": {"channel": "WS2", "host": "Mg", "guest": "Hf", "share": 0.3, "nitrogen": 0}, "what": "one cell of amorphous Mg₀.₇Hf₀.₃O₁.₃", "formula": "Hf15Mg35O65", "method": "Quenched from the melt with the learned potential PET-MAD, which also gave the vibrations, and relaxed with its cell in r²SCAN (our DFT code). The gap with vibrations is from one snapshot, so its difference from the gap at rest is noisy. A gap is at Γ. It passes over one filled level for every 20 anions, and up to as many empty ones that are spread over fewer than ten atoms. The optical permittivity is from r²SCAN in VASP.", "check_against_measurements": {"summary": "This method failed its check, against 20 barriers for holes by photoemission on MoS₂ and WS₂ of one or more layers. A change of insulator was 1.31 eV off (root mean square), where 0.5 was allowed and predicting no change gives 1.28. The values were 1.0 eV off, and the worst, one each of TiO₂ and ZnO, 2.5 eV. Three changes of channel on silica were 0.95 eV off, against 0.57. Six conduction edges by internal photoemission were from 0.4 eV too low to 1.4 eV too high. These figures are from before hydrogen was tethered to the anions in the melt. The channel's gap, which the barrier for electrons subtracts, is unchecked, as are the density, the permittivity and the bonds.", "properties": {}}, "caveats": ["By our own rule, a cell is partly crystallised if its cations' strongest Bragg peak is over half a perfect crystal's. Glassy ones have 0.15 to 0.4 of it, and some lie between.", "The hybrid's gaps of these glasses can miss those of real films by about 2 eV either way. Silica's is 9.9 eV against a measured 8.9 (Afanas'ev and Stesmans, 2000)."], "quench_ps": 14.4, "partly_crystallised": false, "density_g_cm3": 5.361, "optical_permittivity_zz": 3.274, "gap_ev": {"r2scan": 3.887, "hse06": 4.86, "dielectric_dependent_pbe0": 6.107, "dielectric_dependent_pbe0_with_vibrations": 5.924}, "cations": {"Hf": {"anions_around": 6.067, "median_bond_angstrom": 2.093}, "Mg": {"anions_around": 4.571, "median_bond_angstrom": 2.036}}, "largest_force_left_ev_angstrom": 0.035, "structure_from_learned_potential": {"lattice_angstrom": [[11.241, 0.0, 0.0], [0.0, 11.241, 0.0], [0.0, 0.0, 11.241]], "sites_fractional": [["O", 0.9182, 0.8557, 0.0762], ["Hf", 0.5653, 0.1298, 0.6322], ["O", 0.3095, 0.4211, 0.0378], ["O", 0.0285, 0.367, 0.0727], ["Mg", 0.933, 0.6748, 0.6039], ["O", 0.675, 0.697, 0.18], ["Mg", 0.1029, 0.2168, 0.1406], ["Mg", 0.9016, 0.9566, 0.6469], ["Mg", 0.7143, 0.5926, 0.0513], ["Mg", 0.147, 0.4787, 0.0149], ["O", 0.833, 0.6828, 0.9365], ["Mg", 0.5191, 0.0606, 0.9763], ["O", 0.7865, 0.4335, 0.0556], ["Mg", 0.129, 0.4721, 0.7015], ["O", 0.9518, 0.8307, 0.3321], ["Mg", 0.3537, 0.29, 0.9184], ["Hf", 0.2193, 0.6965, 0.8946], ["Mg", 0.9083, 0.3863, 0.9448], ["O", 0.2002, 0.1821, 0.521], ["Mg", 0.3413, 0.8361, 0.3685], ["O", 0.7336, 0.1951, 0.7008], ["O", 0.013, 0.8235, 0.6463], ["Mg", 0.2878, 0.6977, 0.1671], ["O", 0.1377, 0.3989, 0.5314], ["O", 0.9133, 0.6236, 0.2024], ["Mg", 0.6571, 0.8518, 0.6596], ["O", 0.3391, 0.7039, 0.4932], ["O", 0.1376, 0.8599, 0.9246], ["Mg", 0.7326, 0.6099, 0.8053], ["O", 0.1173, 0.5555, 0.8544], ["O", 0.9658, 0.2946, 0.8122], ["Mg", 0.5873, 0.8605, 0.1679], ["O", 0.0883, 0.6322, 0.4918], ["O", 0.2967, 0.5138, 0.619], ["O", 0.5429, 0.5059, 0.1262], ["O", 0.5971, 0.6241, 0.9185], ["O", 0.7243, 0.9053, 0.2955], ["Hf", 0.7997, 0.7286, 0.3076], ["Mg", 0.0548, 0.6639, 0.3099], ["O", 0.3505, 0.5617, 0.2731], ["Mg", 0.3295, 0.3968, 0.2154], ["Mg", 0.3652, 0.0969, 0.2026], ["Mg", 0.9834, 0.0104, 0.0565], ["O", 0.7815, 0.9264, 0.773], ["Hf", 0.5989, 0.042, 0.3637], ["Hf", 0.8825, 0.0001, 0.3266], ["Mg", 0.1957, 0.293, 0.3915], ["O", 0.5501, 0.5634, 0.6467], ["O", 0.9128, 0.0351, 0.4899], ["O", 0.9271, 0.2811, 0.5335], ["O", 0.1428, 0.6475, 0.0627], ["Hf", 0.529, 0.6139, 0.2734], ["O", 0.5752, 0.491, 0.3946], ["O", 0.7394, 0.4295, 0.8117], ["Mg", 0.404, 0.9583, 0.7571], ["Hf", 0.2556, 0.9943, 0.985], ["O", 0.7616, 0.134, 0.2891], ["O", 0.1944, 0.7567, 0.2919], ["O", 0.6393, 0.983, 0.5341], ["O", 0.4135, 0.0473, 0.6134], ["Hf", 0.4476, 0.5337, 0.975], ["Hf", 0.2516, 0.5421, 0.4424], ["O", 0.6316, 0.8758, 0.9984], ["Hf", 0.3969, 0.6649, 0.6632], ["Mg", 0.16, 0.7858, 0.5461], ["O", 0.2374, 0.0453, 0.8034], ["O", 0.4204, 0.0218, 0.3603], ["O", 0.111, 0.4793, 0.3235], ["O", 0.558, 0.059, 0.7971], ["Mg", 0.0356, 0.143, 0.5472], ["O", 0.0237, 0.0679, 0.7081], ["Mg", 0.5098, 0.3505, 0.4656], ["O", 0.2476, 0.239, 0.2341], ["Mg", 0.9759, 0.6979, 0.0527], ["Hf", 0.9801, 0.4548, 0.4621], ["O", 0.3448, 0.378, 0.4158], ["Mg", 0.7268, 0.1018, 0.848], ["Mg", 0.9105, 0.4455, 0.1836], ["O", 0.6434, 0.7055, 0.406], ["O", 0.2025, 0.9245, 0.45], ["Mg", 0.1249, 0.9117, 0.7522], ["O", 0.4995, 0.3838, 0.8859], ["Hf", 0.6822, 0.5749, 0.523], ["Hf", 0.109, 0.1778, 0.8172], ["O", 0.4777, 0.2945, 0.6315], ["Hf", 0.8402, 0.3387, 0.683], ["O", 0.3679, 0.6974, 0.0141], ["Mg", 0.1315, 0.9187, 0.2863], ["O", 0.721, 0.4008, 0.5566], ["O", 0.4522, 0.7771, 0.2453], ["O", 0.5036, 0.8036, 0.7295], ["O", 0.1012, 0.1213, 0.9883], ["Mg", 0.6546, 0.3569, 0.9677], ["O", 0.5578, 0.0419, 0.1729], ["O", 0.7551, 0.6948, 0.6517], ["Mg", 0.2972, 0.3183, 0.61], ["O", 0.4041, 0.9204, 0.9312], ["O", 0.8552, 0.61, 0.4438], ["O", 0.602, 0.2023, 0.4443], ["O", 0.3641, 0.1437, 0.0158], ["Mg", 0.7155, 0.1163, 0.1179], ["O", 0.2274, 0.3067, 0.7818], ["O", 0.8279, 0.0458, 0.9878], ["Hf", 0.7959, 0.865, 0.9443], ["O", 0.879, 0.3799, 0.334], ["O", 0.3605, 0.5969, 0.8244], ["Mg", 0.569, 0.4079, 0.7271], ["O", 0.946, 0.4973, 0.6467], ["O", 0.2443, 0.972, 0.1597], ["O", 0.2485, 0.7793, 0.7197], ["Mg", 0.5072, 0.7813, 0.9112], ["O", 0.6454, 0.1905, 0.9833], ["Mg", 0.7743, 0.2706, 0.4164], ["Mg", 0.3033, 0.053, 0.49], ["O", 0.0146, 0.065, 0.2237]]}, "structure_after_r2scan": {"lattice_angstrom": [[11.161, -0.007, 0.031], [-0.007, 11.261, 0.16], [0.031, 0.16, 11.259]], "sites_fractional": [["O", 0.9112, 0.8528, 0.0847], ["Hf", 0.5657, 0.1318, 0.6307], ["O", 0.3168, 0.4188, 0.0486], ["O", 0.0342, 0.3618, 0.0801], ["Mg", 0.9319, 0.6754, 0.5978], ["O", 0.6788, 0.7029, 0.1726], ["Mg", 0.1067, 0.2102, 0.1426], ["Mg", 0.8974, 0.9545, 0.6475], ["Mg", 0.7155, 0.5939, 0.0481], ["Mg", 0.1549, 0.4768, 0.0447], ["O", 0.8353, 0.6877, 0.9315], ["Mg", 0.5177, 0.0633, 0.9764], ["O", 0.8013, 0.4418, 0.0355], ["Mg", 0.1275, 0.4636, 0.7099], ["O", 0.9544, 0.8324, 0.3321], ["Mg", 0.3524, 0.2928, 0.9232], ["Hf", 0.2128, 0.6854, 0.898], ["Mg", 0.9457, 0.4169, 0.9333], ["O", 0.1977, 0.1811, 0.5241], ["Mg", 0.3435, 0.8377, 0.3686], ["O", 0.7351, 0.1941, 0.6981], ["O", 0.0107, 0.8226, 0.6446], ["Mg", 0.2932, 0.7038, 0.1681], ["O", 0.138, 0.3996, 0.5342], ["O", 0.9146, 0.6205, 0.1999], ["Mg", 0.6525, 0.8507, 0.6598], ["O", 0.3391, 0.7056, 0.4971], ["O", 0.1334, 0.8516, 0.9278], ["Mg", 0.7332, 0.6139, 0.8008], ["O", 0.1005, 0.5378, 0.8741], ["O", 0.9685, 0.299, 0.811], ["Mg", 0.5891, 0.8657, 0.1685], ["O", 0.0878, 0.6317, 0.489], ["O", 0.2965, 0.5111, 0.6209], ["O", 0.5522, 0.51, 0.1258], ["O", 0.5969, 0.6286, 0.9143], ["O", 0.7243, 0.9081, 0.2948], ["Hf", 0.804, 0.7308, 0.2998], ["Mg", 0.0585, 0.6586, 0.3031], ["O", 0.3543, 0.5626, 0.2728], ["Mg", 0.3375, 0.3941, 0.2264], ["Mg", 0.364, 0.0934, 0.201], ["Mg", 0.9809, 0.0072, 0.0603], ["O", 0.7764, 0.9242, 0.7742], ["Hf", 0.599, 0.0432, 0.3643], ["Hf", 0.8819, 0.0017, 0.3282], ["Mg", 0.1922, 0.2949, 0.3932], ["O", 0.547, 0.5677, 0.6426], ["O", 0.9108, 0.0364, 0.4901], ["O", 0.9277, 0.2824, 0.5358], ["O", 0.1432, 0.6464, 0.0717], ["Hf", 0.5325, 0.6166, 0.2697], ["O", 0.5748, 0.4934, 0.3931], ["O", 0.7305, 0.4354, 0.7962], ["Mg", 0.4033, 0.9633, 0.7591], ["Hf", 0.2529, 0.9896, 0.9852], ["O", 0.7622, 0.1366, 0.2874], ["O", 0.1979, 0.7539, 0.2958], ["O", 0.6396, 0.9837, 0.5342], ["O", 0.4126, 0.0509, 0.612], ["Hf", 0.4515, 0.5322, 0.9768], ["Hf", 0.2527, 0.544, 0.4444], ["O", 0.6283, 0.881, 0.9978], ["Hf", 0.3919, 0.6629, 0.6672], ["Mg", 0.1574, 0.7843, 0.5444], ["O", 0.2338, 0.0397, 0.8024], ["O", 0.4207, 0.0176, 0.3606], ["O", 0.1159, 0.4782, 0.3241], ["O", 0.5557, 0.062, 0.7973], ["Mg", 0.032, 0.1427, 0.5506], ["O", 0.0172, 0.0655, 0.7125], ["Mg", 0.5112, 0.3523, 0.4661], ["O", 0.2504, 0.2358, 0.2391], ["Mg", 0.976, 0.7004, 0.0505], ["Hf", 0.9795, 0.4554, 0.4622], ["O", 0.3448, 0.3771, 0.4166], ["Mg", 0.7265, 0.1015, 0.8468], ["Mg", 0.908, 0.441, 0.1782], ["O", 0.6449, 0.7059, 0.3975], ["O", 0.2018, 0.9244, 0.4494], ["Mg", 0.121, 0.9062, 0.7541], ["O", 0.5013, 0.3857, 0.8888], ["Hf", 0.6822, 0.5766, 0.5191], ["Hf", 0.1065, 0.1739, 0.8174], ["O", 0.4784, 0.2958, 0.6316], ["Hf", 0.8384, 0.3406, 0.6833], ["O", 0.3659, 0.6947, 0.0098], ["Mg", 0.1284, 0.9138, 0.2894], ["O", 0.724, 0.4025, 0.5487], ["O", 0.4521, 0.7794, 0.2414], ["O", 0.496, 0.8042, 0.7316], ["O", 0.1004, 0.118, 0.9886], ["Mg", 0.6703, 0.3577, 0.9531], ["O", 0.557, 0.0457, 0.172], ["O", 0.7538, 0.6981, 0.6448], ["Mg", 0.2958, 0.3156, 0.6103], ["O", 0.4036, 0.9222, 0.9334], ["O", 0.8559, 0.6108, 0.4397], ["O", 0.5998, 0.2033, 0.4417], ["O", 0.3593, 0.1413, 0.0147], ["Mg", 0.7162, 0.1187, 0.1156], ["O", 0.2276, 0.3031, 0.7839], ["O", 0.8287, 0.0441, 0.986], ["Hf", 0.7933, 0.8661, 0.9465], ["O", 0.8815, 0.381, 0.3331], ["O", 0.3497, 0.5842, 0.8277], ["Mg", 0.5609, 0.4129, 0.7262], ["O", 0.946, 0.4988, 0.647], ["O", 0.242, 0.9676, 0.1606], ["O", 0.239, 0.7683, 0.7241], ["Mg", 0.5057, 0.7846, 0.9133], ["O", 0.6475, 0.1926, 0.9787], ["Mg", 0.7759, 0.2718, 0.4178], ["Mg", 0.3015, 0.0533, 0.4884], ["O", 0.0146, 0.0645, 0.2235]]}, "run_times": ["r²SCAN and HSE06 on the channel in our DFT code, 2 runs (3 to 12 atoms): 22 to 28 s each on 16 vCPUs (AMD EPYC, Intel Xeon).", "melt, quench and vibrations of the glass with PET-MAD, 6 runs (115 atoms): 2,476 to 5,601 s each on 4 vCPUs (AMD EPYC).", "r²SCAN relaxation of the glass in our DFT code, 6 runs (115 atoms): 113 to 581 s each on 16 vCPUs (AMD EPYC, Intel Xeon).", "levels of the glass in our DFT code, once with HSE06 and twice with dielectric-dependent PBE0, 6 runs (115 atoms): 352 to 670 s each on 16 vCPUs (AMD EPYC, Intel Xeon).", "melt and quench of the film with PET-MAD, 16 runs (141 atoms): 2,370 to 2,700 s each on 4 vCPUs (AMD EPYC).", "relaxation of the sheet on the film with PET-MAD and D3, 16 runs (177 atoms): 477 to 722 s each on 4 vCPUs (AMD EPYC, Intel Xeon).", "r²SCAN+rVV10 relaxation of the stack in our DFT code, 16 runs (177 atoms): 84 to 195 s each on 16 vCPUs (AMD EPYC, Intel Xeon)."]}